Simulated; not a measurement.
{"film": "amorphous InGaZnO₄ of low density (5.24 g/cm³)", "defect": "one added H", "method": "Plane-wave PAW DFT in VASP 6.6.1, with the potentials In_d, Ga_d_GW, Zn, O and H, at 450 eV, in a periodic amorphous cell of about 72 metal atoms, made self-consistent at the one k-point (¼, ¼, ¼). Each run begins with a rough one in PBEsol, which in a charged cell gives a BRMIX warning, as it starts from neutral atoms. Every run is a single point at a structure that r²SCAN relaxed in our DFT code, in a cell that a learned potential had quenched. A defect's structure is a minimum from a search about one site. It needn't be the lowest there, nor its charge the stable one. The cell has one defect for about 100 O, and a uniform background cancels any charge. Its O are matched to the perfect film's by the least movement, which also names any vacant site, and a distance from the defect is from the nearest of that site and its H. The O K edge is the absorption of X-rays by one O's 1s electron, in the dipole approximation, as the mean of three polarisations. The cell is made self-consistent, without spin, with a whole 1s electron or half of one taken from that O and from the cell, in the meta-GGA r²SCAN or LAK. With that density held, the empty levels are found at four special k-points. A line's energy is its level, plus the cost in total energy of the whole hole in the same functional, plus one constant for each method, which puts crystalline ZnO's highest peak at 537.6 eV, the median of seven published spectra, which span 1.1 eV. Lines are Gaussians, 1 eV wide at half height, and there are no vibrations or excitations of a second electron. Everything is for 528 to 548 eV. The edge is where the cross-section first reaches 0.25 Mb, the mean energy is weighted by it, and a peak is a maximum that stands out by 3% of the highest. An initial-state shift is the depth of r²SCAN's 1s level with no hole, less the mean in the perfect cell. For that, the levels of the half of the atoms that lie furthest from the defect are aligned with the perfect cell's. The O is the hydroxyl's, or at a vacancy the one within 4 Å whose level the vacancy changes most, up or down. It's compared with the O at the same site of the perfect film. A film's spectrum would be the mean over all its O. The initial-state shifts aren't corrected for the charged defect's periodic images or background. In, Ga and Zn count as bonded to O within 2.65, 2.35 and 2.5 Å, and to H within 2.45, 2.2 and 2.25, and H to O within 1.3.", "film's_making": "The film is modelled by 8 cubic, periodic and stoichiometric cells of 168 atoms, with no surface and no hydrogen of their own. A learned potential cooled each from a melt, at 10 K/ps from 1,900 to 700 K, in a swollen box that it then released, which left it less dense, with wider voids. r²SCAN relaxed the cells to zero pressure, though a cube keeps a shear stress of about 1 GPa, and aged them: it put a vacancy (neutral, and +2) or a proton at each O, or a hydride beside each metal atom, relaxed, undid that and relaxed again, and kept any form that was over 0.04 eV lower with no O–O or metal–metal bond. A wider search can still find lower ones. A sputtered or ALD film isn't made so, and its structure may differ.", "known_errors": "At three sites in r²SCAN with a whole hole, a 3×3×3 mesh in place of the four k-points changed the cross-section by 1% on average, and moved the edge and peaks by at most 0.1 eV, though a faint peak can come or go. No larger cell was tried, and no second code has repeated a spectrum.", "lab_check": "Six measured peaks of crystalline β-Ga₂O₃, In₂O₃ and Mg(OH)₂ were compared with our nearest ones. On the scale that we had fixed beforehand, from the highest peaks of ZnO and MgO, r²SCAN's with a whole hole were 1.0 eV off on average, or 30% of the peaks' spacing, which misses our bar of 15%. That matched different peaks of MgO, so after seeing the spectra we set the scale here on ZnO alone. On it the miss is 0.5 eV (15%) with a whole hole in either functional, which is no fresh test. Half a hole does as well on the oxides, but gives no separate first peak in the hydroxide. The heights weren't checked, and we found no measured spectrum of a film like these or of a defect.", "series": "O K edges: added H atoms in amorphous InGaZnO₄ of low density (5.24 g/cm³)", "cell": {"name": "cell 3, site 79", "atoms_with_no_defect": "In24 Ga24 Zn24 O96", "side_Å": 13.47, "film's_density_g/cm³": 5.24}, "charge": "+1", "hydrogen_is": "a hydroxyl", "atoms_within_4_Å_of_the_defect_or_described_below,_by_their_numbers_in_this_cell,_xyz_in_Å": "H 168: 0.00 0.00 0.00; O 97: 0.62 0.73 -0.17; O 137: -1.36 -1.18 1.15; In 12: 2.41 0.64 1.18; O 132: 1.74 -1.11 1.97; Zn 56: 0.50 2.85 -0.06; In 5: -2.77 0.40 0.98; Zn 53: 0.07 -1.75 2.46; In 11: 1.98 1.31 -2.06; Ga 43: -1.57 -2.93 0.62; O 91: 2.50 2.29 -0.23; O 122: -2.44 1.55 -2.04; O 127: -1.93 1.39 2.65; O 73: -2.72 2.51 0.47; O 154: 0.38 3.22 -1.89; O 79: 0.66 0.97 -3.63; O 109: 3.22 -0.43 -2.07; O 141: -0.05 -3.65 1.34; O 92: -0.08 3.55 1.60; O 146: -3.93 -0.29 -0.65", "about_this_form": ["The film doesn't go back once this defect is undone, so its changes include a lasting rearrangement."], "O": "atom 97", "is": "a hydroxyl's O", "neighbours_(and_how_many_O_each_metal_has)": "Zn at 2.12 Å (4 O), In at 2.25 Å (5 O), In at 2.40 Å (6 O); H at 0.970 Å", "from_the_defect_Å": 0.97, "in_the_perfect_film": "Zn at 1.97 Å (4 O), In at 2.07 Å (6 O), In at 2.14 Å (5 O)", "moved_from_there_Å": 0.59, "initial-state_shift_in_r²SCAN_eV": 0.18, "of_which_the_change_from_the_perfect_film_eV": 1.02, "absorption_in_the_perfect_film": {"cross-section_in_Mb_at_every_0.5_eV_from_528_eV": {"r²SCAN, whole hole": "0.00 0.00 0.00 0.01 0.03 0.10 0.25 0.47 0.73 0.84 0.72 0.61 0.59 0.61 0.57 0.58 0.63 0.71 0.80 0.87 0.82 0.68 0.58 0.54 0.50 0.44 0.40 0.41 0.45 0.46 0.42 0.39 0.39 0.45 0.48 0.42 0.37 0.36 0.37 0.38 0.35", "r²SCAN, half a hole": "0.00 0.00 0.01 0.02 0.06 0.15 0.27 0.47 0.72 0.85 0.83 0.74 0.70 0.66 0.61 0.62 0.67 0.73 0.86 0.99 0.97 0.88 0.81 0.73 0.64 0.57 0.55 0.56 0.56 0.52 0.48 0.46 0.51 0.57 0.52 0.45 0.43 0.44 0.45 0.43 0.39", "LAK, whole hole": "0.00 0.00 0.00 0.01 0.04 0.12 0.29 0.52 0.77 0.83 0.68 0.59 0.58 0.56 0.54 0.57 0.62 0.67 0.75 0.82 0.79 0.65 0.56 0.53 0.48 0.41 0.38 0.40 0.45 0.44 0.41 0.39 0.41 0.48 0.46 0.39 0.35 0.36 0.38 0.36 0.32"}, "peaks_in_eV_(and_Mb)": {"r²SCAN, whole hole": "532.4 (0.84), 537.6 (0.87), 542.3 (0.46), 544.9 (0.49), 547.3 (0.38)", "r²SCAN, half a hole": "532.6 (0.86), 537.7 (1.00), 544.5 (0.57)", "LAK, whole hole": "532.3 (0.85), 537.6 (0.83), 542.2 (0.45), 544.7 (0.49), 547.0 (0.38)"}, "edge_eV": {"r²SCAN, whole hole": 531.0, "r²SCAN, half a hole": 530.94, "LAK, whole hole": 530.9}, "mean_energy_eV": {"r²SCAN, whole hole": 538.48, "r²SCAN, half a hole": 538.64, "LAK, whole hole": 538.42}}, "absorption_with_the_defect": {"cross-section_in_Mb_at_every_0.5_eV_from_528_eV": {"r²SCAN, whole hole": "0.00 0.00 0.00 0.00 0.00 0.00 0.00 0.01 0.03 0.10 0.27 0.50 0.76 0.93 1.01 1.11 1.08 1.05 0.97 1.02 1.10 0.86 0.58 0.46 0.43 0.40 0.40 0.42 0.44 0.42 0.43 0.49 0.52 0.49 0.45 0.42 0.41 0.42 0.39 0.34 0.34", "r²SCAN, half a hole": "0.00 0.00 0.00 0.00 0.00 0.00 0.01 0.02 0.06 0.14 0.24 0.37 0.56 0.72 0.79 0.88 0.95 0.91 0.78 0.77 0.95 1.18 1.17 1.01 0.83 0.63 0.53 0.54 0.54 0.53 0.58 0.62 0.59 0.56 0.50 0.48 0.51 0.49 0.42 0.39 0.41", "LAK, whole hole": "0.00 0.00 0.00 0.00 0.00 0.00 0.00 0.01 0.04 0.12 0.30 0.56 0.82 1.03 1.08 1.07 1.00 0.94 0.98 1.08 1.02 0.74 0.51 0.43 0.40 0.39 0.38 0.40 0.43 0.43 0.43 0.47 0.50 0.48 0.45 0.42 0.40 0.41 0.38 0.34 0.35"}, "peaks_in_eV_(and_Mb)": {"r²SCAN, whole hole": "535.6 (1.12), 537.9 (1.11), 543.9 (0.52)", "r²SCAN, half a hole": "536.1 (0.95), 538.7 (1.21), 543.5 (0.62), 546.1 (0.51)", "LAK, whole hole": "535.2 (1.08), 537.6 (1.10), 544.0 (0.50)"}, "edge_eV": {"r²SCAN, whole hole": 532.95, "r²SCAN, half a hole": 533.03, "LAK, whole hole": 532.88}, "mean_energy_eV": {"r²SCAN, whole hole": 539.11, "r²SCAN, half a hole": 539.71, "LAK, whole hole": 539.03}}, "change_from_the_perfect_film_eV": {"edge": {"r²SCAN, whole hole": 1.95, "r²SCAN, half a hole": 2.08, "LAK, whole hole": 1.98}, "mean energy": {"r²SCAN, whole hole": 0.63, "r²SCAN, half a hole": 1.08, "LAK, whole hole": 0.6}}, "run_times": ["r²SCAN ground state, with core levels and field gradients, in VASP, 2 runs (168 to 169 atoms): 670 to 925 s each on 16 vCPUs (AMD EPYC, Intel Xeon).", "r²SCAN single point with a core hole, and its absorption at that density, in VASP, 2 runs (168 to 169 atoms): 2,352 to 3,831 s each on 16 vCPUs (AMD EPYC, Intel Xeon).", "r²SCAN single point with half a core hole, and its absorption at that density, in VASP, 2 runs (168 to 169 atoms): 2,603 to 3,120 s each on 16 vCPUs (AMD EPYC).", "LAK single point with a core hole, and its absorption at that density, in VASP, 2 runs (168 to 169 atoms): 2,856 to 3,633 s each on 16 vCPUs (Intel Xeon).", "LAK ground state, with core levels and field gradients, in VASP, 2 runs (168 to 169 atoms): 799 to 817 s each on 16 vCPUs (AMD EPYC)."]}